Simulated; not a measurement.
{"formula": "V3Co", "space_group": "Pm-3n", "property": "optical response and colour of a metal", "method": {"name": "r²SCAN", "program": "dft", "known_error": "In our tests on 21 metals, its reflectance near 633 nm missed the measured one by 4 percentage points in the median, but by 19 to 28 in copper, TiN and AuAl₂, and in an earlier test by 38 in VN."}, "notes": ["The spectrum is that of independent particles, without local fields or spin–orbit coupling. The free electrons' damping isn't calculated, but taken as 0.1 eV. The transitions between bands are smeared by 0.1 eV, and their lifetimes, which would smooth peaks and dips, are left out.", "A reflectance is a flat surface's at normal incidence, and the colour is that of its mirror reflection in daylight. They and ε are means over polarisations. The film is free-standing and has that mean ε, and the sunlight is AM1.5G. The sphere is far smaller than the wavelength, and a value for a range is a mean over photon energy.", "The lowest plasmon is taken as the first energy at which ε₁ rises through zero with an ε₂ under 2, or under 5 if that zero is sharp. The strongest peak of energy loss can lie far higher. Over 8 eV ε₁ often grazes zero, so the plasmon can be many eV wide, and another zero could have counted. Its energy hasn't been tested against measurement."], "values": {"unscreened_plasma_energy_of_free_electrons_eV": 3.51, "lowest_plasmon_eV": 11.18, "interband_onset_eV": null, "reflectance_percent": {"450 nm": 64, "550 nm": 73, "633 nm": 70, "650 nm": 70}, "permittivity_at_633_nm": {"ε1": -12, "ε2": 45}, "interband_ε2": {"0.5 eV": 99, "0.75 eV": 80, "1 eV": 64, "1.25 eV": 63, "1.5 eV": 63, "2 eV": 43, "3 eV": 18, "5 eV": 11}, "plasmonic_quality_−ε1/ε2_at_633_nm": 0.27, "colour_CIELAB": {"L*": 87, "a*": -3, "b*": 6, "C*": 6}, "sunlight_absorbed_by_an_opaque_piece_percent": 31, "daylight_through_a_10_nm_film_percent": 10, "absorption_of_a_small_sphere_in_water_um2_per_um3": {"400 to 700 nm": 9.5, "700 to 1350 nm": 2.3}, "mean_interband_ε2_from_800_to_2500_nm": 71}, "structure": {"cell": {"a": 4.616}, "sites": [["V", "6c", 0.25, 0, 0.5], ["Co", "2a", 0, 0, 0]], "relaxed_in": "r²SCAN", "starting_structure": "a calculated one from the Materials Project"}, "ground_state": {"method": "r²SCAN", "program": "dft", "energy_above_hull_meV_per_atom": 0, "magnetic_order": "none"}, "notes_on_the_results": {"notes": ["The mean ε₁ first rises through zero at 0.30 eV, but with an ε₂ of 162 that is too damped to count as a plasmon. The lowest zero that is sharp, or has little loss, is the plasmon at 11.18 eV.", "Up to 8 eV, the mean ε₂ of the transitions between bands has local peaks of 20 at 4.0 eV and 5.2 at 7.4 eV. It is already over 1 at 0.3 eV, the lowest energy that is looked at, so no onset is given. A clear window, in which it stays under 1 just above the plasmon, is looked for only where the plasmon lies under 5 eV.", "The absorption of a small sphere of it in water has no strong, clear peak between 0.5 and 5 eV, but rises to 44 μm² per μm³ by 5 eV. The sphere's plasmon needs ε₁ near −3.5 and a small ε₂."]}, "run_times": {"this_property": ["r²SCAN single point with independent-particle optics (8 atoms, 686 k-points, 72 empty bands): 2.4 min on 4 vCPUs (AMD EPYC)."]}}